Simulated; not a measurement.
{"formula": "Ca4N4Se", "space_group": "Pnma", "property": "electric field gradients and quadrupole couplings", "method": {"name": "r²SCAN", "program": "dft", "known_error": "In our tests on 74 crystals, 83 quadrupole couplings of various elements lay typically 10% from the measured ones, and within 25% four times in five, though small ones can be far off."}, "notes": ["The gradients are for atoms at rest. Vzz is the tensor's principal value of largest size. A coupling is the size of eQVzz/h, for the isotope's tabulated quadrupole moment Q (Stone, IAEA, INDC(NDS)-0833, 2021). A site's number counts its element's sites in the structure's order."], "caution": "Some of these results are doubtful; see the notes after them.", "structure": {"cell": {"a": 12.824, "b": 3.632, "c": 13.36}, "sites": [["Ca", "4c", 0.0069, 0.25, 0.1158], ["Ca", "4c", 0.2425, 0.25, 0.7417], ["Ca", "4c", 0.267, 0.25, 0.4686], ["Ca", "4c", 0.4588, 0.25, 0.8675], ["N", "4c", 0.093, 0.25, 0.968], ["N", "4c", 0.1099, 0.25, 0.2509], ["N", "4c", 0.1326, 0.25, 0.8781], ["N", "4c", 0.1679, 0.25, 0.3345], ["Se", "4c", 0.3654, 0.25, 0.0882]], "relaxed_in": "r²SCAN", "starting_structure": "a calculated one from the Materials Project"}, "values": {"sites": {"Ca1": {"Vzz_1e21_V_per_m2": -5.2, "asymmetry": 0.45, "isotope": "43Ca", "quadrupole_coupling_size_MHz": 5.13, "highest_NQR_line_MHz": 1.08}, "Ca2": {"Vzz_1e21_V_per_m2": -2.29, "asymmetry": 0.54, "isotope": "43Ca", "quadrupole_coupling_size_MHz": 2.26, "highest_NQR_line_MHz": 0.469}, "Ca3": {"Vzz_1e21_V_per_m2": -2.13, "asymmetry": 0.06, "isotope": "43Ca", "quadrupole_coupling_size_MHz": 2.11, "highest_NQR_line_MHz": 0.451}, "Ca4": {"Vzz_1e21_V_per_m2": 2.17, "asymmetry": 0.23, "isotope": "43Ca", "quadrupole_coupling_size_MHz": 2.14, "highest_NQR_line_MHz": 0.457}, "N1": {"Vzz_1e21_V_per_m2": 1.98, "asymmetry": 0.37, "Vzz_axis": "towards a neighbouring N", "isotope": "14N", "quadrupole_coupling_size_MHz": 0.977, "highest_NQR_line_MHz": 0.822}, "N2": {"Vzz_1e21_V_per_m2": 3.46, "asymmetry": 0.56, "Vzz_axis": "towards a neighbouring N", "isotope": "14N", "quadrupole_coupling_size_MHz": 1.71, "highest_NQR_line_MHz": 1.52}, "N3": {"Vzz_1e21_V_per_m2": 2.21, "asymmetry": 0.11, "Vzz_axis": "towards a neighbouring N", "isotope": "14N", "quadrupole_coupling_size_MHz": 1.09, "highest_NQR_line_MHz": 0.849}, "N4": {"Vzz_1e21_V_per_m2": 3.85, "asymmetry": 0.24, "Vzz_axis": "towards a neighbouring N", "isotope": "14N", "quadrupole_coupling_size_MHz": 1.9, "highest_NQR_line_MHz": 1.54}, "Se": {"Vzz_1e21_V_per_m2": -7.93, "asymmetry": 0.67}}}, "ground_state": {"method": "r²SCAN", "program": "dft", "energy_above_hull_meV_per_atom": 57, "magnetic_order": "none"}, "notes_on_the_results": {"notes": ["By Löwdin's projections, N2's p orbital along the axis of Vzz holds 1.16 electrons, and the two across it 1.42 each on average; N3's p orbital along the axis of Vzz holds 1.18 electrons, and the two across it 1.37 each on average; N4's p orbital along the axis of Vzz holds 1.15 electrons, and the two across it 1.42 each on average. These counts move charge from anions to cations, so they compare only between sites with like neighbours, and to about 0.03 electron. In our tests such counts followed large changes of a gradient, but not always those of about 10%.", "At Ca1, Ca2, Ca3, Ca4 and Se, a coarser mesh of k-points may change the gradient by up to a quarter, or by 0.04 × 10²¹ V/m² where it is small."]}, "run_times": {"this_property": ["r²SCAN single point with electric field gradients, 2 runs (36 atoms): 26 s (162 k-points) and 28 s (108 k-points) on 16 vCPUs (AMD EPYC).", "r²SCAN single point (36 atoms, 144 k-points): 48 s on 16 vCPUs (AMD EPYC).", "Together these used 27 vCPU-minutes."]}}